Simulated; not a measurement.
{"formula": "GaCrTiO6", "space_group": "P4_2nm", "property": "refractive index and optical absorption", "method": {"name": "r²SCAN+U by independent particles, moved to HSE06's gap, without excitons, local fields, phonons or spin–orbit coupling", "program": "dft", "known_error": "We have no test on magnets, and in our tests on 54 other crystals with direct gaps over 1.2 eV, it missed the refractive index measured below the gap by 3% on average."}, "notes": ["HSE06 can hold up moments and open a false gap in a compound that is really a metal, as many with one d electron or a mixed valence are.", "The onsets share the error of HSE06's gap. In our tests on 44 magnetic insulators of 3d metals, HSE06 missed the measured gap, mostly an edge of absorption, by 0.7 eV on average, and was usually too wide.", "The remaining notes are on the crystal's structure and ground state.", "r²SCAN+U can choose the wrong magnetic order, or give one to a crystal that really has none."], "caution": "Some of these results are doubtful; see the notes after them.", "structure": {"cell": {"a": 4.483, "c": 8.843}, "sites": [["Ga", "2a", 0, 0, 0], ["Cr", "2a", 0, 0, 0.3315], ["Ti", "2a", 0, 0, 0.6604], ["O", "4c", 0.1941, 0.1941, 0.4967], ["O", "4c", 0.1948, 0.1948, 0.1744], ["O", "4c", 0.2117, 0.2117, 0.8334]], "relaxed_in": "r²SCAN+U (U = 1 eV on Cr and 1.4 eV on Ti)", "starting_structure": "a calculated one from the Alexandria database"}, "values": {"refractive_index_at_long_wavelengths": 3.0, "electronic_permittivity": 8.98, "refractive_index_at_589_nm": 3.31, "refractive_index_at_589_nm_by_polarisation": {"across c": 3.49, "along c": 2.96}, "birefringence_at_long_wavelengths": 0.088, "birefringence_at_589_nm": 0.53, "abbe_number": null, "onset_of_direct_absorption_at_1_per_μm_eV": 1.38, "onset_above_band_gap_eV": 0.3, "onset_of_direct_absorption_at_10_per_μm_eV": 1.69, "direct_absorption_at_589_nm_per_μm": 32, "efficiency_of_an_ideal_solar_cell_0.5_μm_thick_by_direct_absorption_percent": 24.6}, "ground_state": {"method": "r²SCAN+U", "program": "dft", "energy_above_hull_meV_per_atom": 110, "magnetic_order": "ferromagnetic", "kind_of_order_is_decided_in_this_method": false}, "notes_on_the_results": {"notes": ["Every transition is moved up by 0.85 eV, which makes the least direct gap 1.17 eV, as in HSE06. The band gap in HSE06 is 1.08 eV, and without phonons nothing is absorbed between the two.", "The transition across r²SCAN+U's least direct gap, at Γ, is forbidden or nearly so: its Kane energy 2|p|²/m is under 0.01 eV. The first transition at that point whose mean Kane energy is 1 eV or more lies 2.34 eV higher.", "Some polarisation reaches 1 per μm at 1.29 eV, and at 1.48 eV all of them do, a spread of 0.19 eV. By axis, it is first reached at 1.48 eV across c and 1.29 eV along c.", "Up to 8 eV, the mean ε₂, smoothed by 0.1 eV, has peaks of 11 at 2.1 eV, 6.0 at 3.8 eV and 7.1 at 5.4 eV.", "Light of 589 nm lies above the direct gap, so the index there is the real part of a complex one, which we haven't tested and which can change fast with the wavelength. The mean index doesn't rise from 656 nm to 486, where it is 4.00 and 2.27, so it has no Abbe number.", "Sunlight (AM1.5G) offers 44.6 mA/cm² above the band gap of 1.08 eV, of which a film 500 nm thick on a mirror, with no reflection at its front, absorbs 34.2 by direct transitions. With only the radiative loss of a perfect absorber with that gap, a film's efficiency would be 24.6%. That is as uncertain as the absorption near the edge.", "The shift exceeds the gap that it corrects, so the strength of the absorption near the edge is uncertain. Where that absorption is strong, the index is uncertain too, even at long wavelengths. In a magnet one shift for all transitions is crude, and those within an ion's own shell, which colour many such crystals, are missing.", "The remaining notes are on the crystal's structure and ground state.", "The magnetic order is undecided, since the lowest states are too close to rank with confidence.", "The gap depends on the order: in r²SCAN+U and on the same k-points, another state, with opposed spins and no net moment, has a gap of 0.20 eV.", "In our tests on oxides of tetravalent or pentavalent Cr, so narrow a gap in r²SCAN with a U was typically a quarter of HSE06's. So it may be several times too narrow, though the only one that we could set against measurement was too wide."]}, "run_times": {"this_property": ["HSE06 single point with band energies (18 atoms, 75 k-points, bands at 7 k-points, spin-polarised): 56 s on 16 vCPUs (AMD EPYC).", "r²SCAN+U single point with independent-particle optics (18 atoms, 512 k-points, 140 bands, k·p interpolation between the k-points, spin-polarised): 73 s on 16 vCPUs (AMD EPYC).", "r²SCAN+U single point with independent-particle optics (18 atoms, 512 k-points, 1 k-point for the optics, 41 empty bands, spin-polarised): 69 s on 16 vCPUs (AMD EPYC).", "Together these used 53 vCPU-minutes."]}}